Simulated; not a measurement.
{"formula": "YAu", "space_group": "Cmcm", "property": "Bader charges", "method": {"name": "r²SCAN, with Bader's analysis of the density", "program": "our DFT code", "known_error": "In our tests on over 100 crystals, our DFT code's and VASP's mean charges of an element differed by 0.01 e in the median, and by about 0.3 e at most, in perchlorates, where our DFT code's match a calculation with all the electrons."}, "notes": ["A Bader charge is not an oxidation state: in a salt it's usually smaller, and in an alloy it also counts how the atoms share the space.", "Our own script averages the atoms' charges, and gives any maximum of the density on a bond between two like atoms of a non-metal or metalloid to those atoms.", "Electrons between the atoms, as in an electride, count as an atom's unless the density has a maximum there.", "The values leave out spin–orbit coupling."], "structure": {"cell": {"a": 3.743, "b": 10.964, "c": 4.638}, "sites": [["Y", "4c", 0, 0.1383, 0.25], ["Au", "4c", 0, 0.4125, 0.25]], "relaxed_in": "r²SCAN", "starting_structure": "a calculated one from the Materials Project"}, "values": {"mean_charges_e": {"Y": 1.74, "Au": -1.74}, "mean_basin_volumes_Å3": {"Y": 16.1, "Au": 31.5}}, "ground_state": {"method": "r²SCAN", "program": "our DFT code", "energy_above_hull_meV_per_atom": 0, "magnetic_order": "none"}, "run_times": {"this_property": ["Our DFT code, r²SCAN single point with Bader charges (4 atoms, 2,160 k-points): 14 s on 4 vCPUs (AMD EPYC)."]}}